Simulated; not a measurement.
{"formula": "Li2BeI4", "space_group": "I-42m", "property": "orbital make-up of the electronic states", "method": {"name": "r²SCAN+rVV10, with Löwdin's projections of the states", "program": "our DFT code", "known_error": "In our tests on 61 crystals, our DFT code and VASP agreed within 0.05 eV on a centre and 1 point on a share nine times in ten, but another choice of orbitals often changes a share by 10 to 60% of itself, and typically moves a centre by 0.1 eV, or by 0.3 for an early metal's d and 0.7 for a metal's p."}, "notes": ["Our DFT code projects the states on free atoms' orbitals, made orthogonal by Löwdin's method, and our own script averages over energy, so counts and shares are approximate.", "A shell's centre is the mean energy of the middle 80% of its filled states, over all its element's atoms, and its marks are the means around their 10% and 90% points. Its count includes its share of the bonds, so a formally empty shell has one too.", "Energies are from the valence-band top, and states are counted down to −17 eV. A shell may have gaps between its marks, so its centre is a mean and needn't be a level. Weight in a distant band can pull a mark far out, and the centre too.", "The shares of the highest filled and the lowest empty state are means over any states that are degenerate with them. Those within 0.3 eV can differ, since a flatter band nearby can outweigh that state.", "These states are calculated without spin–orbit coupling, which would split I 5p.", "The remaining notes are on the crystal's structure and ground state.", "The gap of a halide in r²SCAN+rVV10 is typically 25 to 35% too narrow, by our tests.", "With spin–orbit coupling a gap in r²SCAN+rVV10 is usually too narrow, so it needn't be nearer the real one than the gap without."], "caution": "Some of these results are doubtful; see the notes after them.", "structure": {"cell": {"a": 6.641, "c": 10.681}, "sites": [["Li", "4c", 0, 0.5, 0], ["Be", "2a", 0, 0, 0], ["I", "8i", 0.2137, 0.2137, 0.13]], "relaxed_in": "r²SCAN+rVV10", "starting_structure": "a calculated one from the Alexandria database"}, "values": {"filled_shells": {"I 5p": {"electrons_per_atom": 5.4, "centre_eV": -1.3, "lower_mark_eV": -2.9, "upper_mark_eV": -0.3}}, "shares_within_0.3_eV_of_the_valence_band_top_percent": {"I 5p": 98, "the rest": 2}, "shares_within_0.3_eV_of_the_conduction_band_bottom_percent": {"I 5p": 7, "the rest": 93}, "shares_of_the_highest_filled_state_percent": {"I 5p": 99, "the rest": 1}, "shares_of_the_lowest_empty_state_percent": {"I 5p": 7, "the rest": 93}}, "ground_state": {"method": "r²SCAN+rVV10", "program": "our DFT code", "energy_above_hull_meV_per_atom": 25, "magnetic_order": "none"}, "notes_on_the_results": {"notes": ["The rest of the states lies in shells that aren't named, such as most elements' outer s, or in no orbital, as between the atoms. At the conduction-band bottom it is so large that the named shells are a poor description. Most metals' empty p shells aren't projected on, so their neighbours' counts and shares take in part of that weight."]}, "run_times": {"this_property": ["Our DFT code, r²SCAN+rVV10 single point with density of states (7 atoms, 5×5×5 k-mesh, 11×11×11 k-mesh for the density of states): 9 s on 16 vCPUs (AMD EPYC)."]}}